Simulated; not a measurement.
{"formula": "YVPd6", "space_group": "P4/mmm", "property": "plasma frequency and Fermi velocity", "method": {"name": "r²SCAN", "program": "The DFT code and BoltzTraP2 26.3.1", "known_error": "In our tests on 28 metals, its plasma frequencies missed the measured ones by 13% in the median and were mostly too high, most of all in the magnets Fe and FeSn, at 1.7 and 2.6 times the measured."}, "notes": ["BoltzTraP2 interpolated the bands from 525 irreducible k-points. The sums over the Fermi surface are at 300 K, without spin–orbit coupling. The plasma frequency is Drude's, unscreened. All electrons are taken to have one mean free path λ, which isn't calculated. Correlations that make electrons heavier are left out.", "These are the figures of the magnetic order that is given, and can change much with that order.", "The remaining notes are on the crystal's structure and ground state.", "r²SCAN can give a metal moments that are too large, or that the real one lacks, and can choose the wrong order."], "values": {"plasma_frequency_eV": 3.23, "rms_fermi_velocity_1e5_m_per_s": 4.0, "resistivity_times_mean_free_path_1e-16_ohm_m2": 20.5, "lowest_plasma_frequency_eV": 2.55, "highest_plasma_frequency_eV": 3.52, "resistivity_times_mean_free_path_along_best_axis_1e-16_ohm_m2": 16.6, "resistivity_times_mean_free_path_along_worst_axis_1e-16_ohm_m2": 39.1}, "structure": {"cell": {"a": 3.988, "c": 7.972}, "sites": [["Y", "1a", 0, 0, 0], ["V", "1b", 0, 0, 0.5], ["Pd", "1c", 0.5, 0.5, 0], ["Pd", "1d", 0.5, 0.5, 0.5], ["Pd", "4i", 0, 0.5, 0.2676]], "relaxed_in": "r²SCAN", "starting_structure": "a calculated one from the Alexandria database"}, "ground_state": {"method": "r²SCAN", "program": "dft", "energy_above_hull_meV_per_atom": 13, "magnetic_order": "antiferromagnetic"}, "notes_on_the_results": {"notes": ["The plasma frequency is 3.52 eV in the ab plane and 2.55 along c, with a root mean square of 3.23. On their own k-mesh, these sums have 0.39 states per eV and atom at the Fermi level.", "The resistivity times λ is 16.6 × 10⁻¹⁶ Ω m² in the ab plane and 39.1 along c, with a harmonic mean of 20.5."]}, "run_times": {"this_property": ["r²SCAN single point with band energies, 11 runs (16 atoms, 392 k-points, spin-polarised): from 41 s (bands at 34 k-points) to 69 s (bands at 160 k-points) on 16 vCPUs (AMD EPYC), summing to 11 min.", "BoltzTraP2, band interpolation and Boltzmann transport, 4 runs (16 atoms): from 6 s (22 bands, 34 irreducible k-points) to 11 s (18 bands, 525 irreducible k-points) on 4 vCPUs (AMD EPYC), summing to 29 s.", "Together these used 2.9 vCPU-hours."]}}